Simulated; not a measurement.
{"formula": "YNi2Al2", "space_group": "P4/nmm", "property": "relaxed structure and formation energy", "method": {"name": "r²SCAN", "program": "dft", "known_error": "On alloys and other crystals with few anions or none in our tests, it missed measured formation enthalpies by 0.05 eV per atom and volumes by 1.5% on average. Its competing phases and elements may have used any of our builds. Put on one zero, their energies agreed within 0.13 meV per atom in nine of ten, but about one magnetic run in fifty ended in another state."}, "notes": ["A learned potential took the relaxation's first steps, and DFT finished it. No distortion of lower symmetry was looked for, except any that an order of spins or orbitals brings, so the crystal may be unstable against one.", "The hull is built from a list of measured and predicted phases of these elements, in the same method. Most of those were relaxed by a learned potential and then loosely by DFT, which in a few left the potential's cell as it was.", "In our tests the cohesive energies of 22 transition metals missed by 0.4 eV per atom on average, and a compound carries its elements' errors in proportion.", "The states at the Fermi level are averaged over about 0.1 eV.", "A label such as Ni1 counts that element's sites, in the structure's order.", "The formation energy is relative to hcp Y (ferromagnetic in r²SCAN, unlike the real metal; the moments lower that metal by about 40 meV per Y atom), ferromagnetic fcc Ni and fcc Al."], "values": {"formation_energy_eV_per_atom": -0.583, "energy_above_hull_meV_per_atom": 56, "cohesive_energy_eV_per_atom": 4.71, "band_gap_eV": 0.0, "states_at_fermi_level_per_eV_per_atom": 0.74, "unenhanced_sommerfeld_coefficient_mJ_per_K2_per_mol_of_atoms": 1.74, "density_g_per_cm3": 5.32, "volume_Å3_per_atom": 16.24, "magnetic_order": "none", "dimensions_of_bonding": 3, "is_polar": false, "nearest_neighbours_Å": {"Ni–Al": 2.36, "Y–Ni": 3.11}, "neighbours": {"Y": "8 Ni (4 at 3.11 and 4 at 3.14 Å) and 8 Al (4 at 3.13 and 4 at 3.21 Å)", "Ni1": "4 Al at 2.36 Å, 4 Ni at 2.90 Å and 4 Y at 3.11 Å", "Ni2": "5 Al (1 at 2.36 and 4 at 2.42 Å) and 4 Y at 3.14 Å", "Al1": "4 Ni at 2.42 Å, 4 Al at 2.90 Å and 4 Y at 3.21 Å [distorted cuboctahedron]", "Al2": "5 Ni at 2.36 Å and 4 Y at 3.13 Å"}, "lowest_mixture_of_other_formulas": [{"formula": "YNi3Al2", "space_group": "P6/mmm", "share_of_atoms": 0.6, "formation_energy_eV_per_atom": -0.611, "structure_is_by_analogy": true}, {"formula": "YNiAl2", "space_group": "Cmcm", "share_of_atoms": 0.4, "formation_energy_eV_per_atom": -0.681, "structure_is_from": "the Materials Project"}], "energy_above_that_mixture_meV_per_atom": 56}, "structure": {"origin_choice": 2, "cell": {"a": 4.108, "c": 9.622}, "sites": [["Y", "2c", 0.25, 0.25, 0.2434], ["Ni", "2a", 0.75, 0.25, 0], ["Ni", "2c", 0.25, 0.25, 0.6329], ["Al", "2b", 0.75, 0.25, 0.5], ["Al", "2c", 0.25, 0.25, 0.8786]], "relaxed_in": "r²SCAN", "before_relaxation": {"source": "a calculated one from the Alexandria database", "space_group": "P4/nmm", "origin_choice": 2, "cell": {"a": 4.065, "c": 10.011}, "sites": [["Y", "2c", 0.25, 0.25, 0.2466], ["Ni", "2a", 0.75, 0.25, 0], ["Ni", "2c", 0.25, 0.25, 0.6359], ["Al", "2b", 0.75, 0.25, 0.5], ["Al", "2c", 0.25, 0.25, 0.8766]]}}, "notes_on_the_results": {"notes": ["Another structure of this formula, one from OQMD in space group I4/mmm, lies 10 meV per atom below the crystal. That structure has a formation energy of −0.593 eV per atom and 16.1 Å³ per atom, and is listed with 5 atoms in its primitive cell. On its own mesh of k-points, that structure's gap is zero in r²SCAN.", "Weak moments appear on a coarse mesh of k-points, but not on the finest."]}, "run_times": {"relaxation_and_ground_state": ["The learned potential PET-OMat, first guess at the structure, which DFT may not use (10 atoms): 9 s on 4 vCPUs (AMD EPYC).", "r²SCAN single point, 12 runs: from 9 s (10 atoms, 196 k-points, light settings) to 33 s (20 atoms, 98 k-points, spin-polarised, light settings) on 4 vCPUs, summing to 4.0 min.", "r²SCAN single point, 8 runs (spin-polarised): from 10 s (20 atoms, 108 k-points, light settings) to 56 s (40 atoms, 64 k-points, light settings) on 16 vCPUs (AMD EPYC), summing to 3.0 min.", "r²SCAN relaxation, 6 runs: from 13 s (10 atoms, 576 k-points, 6 steps) to 41 s (20 atoms, 288 k-points, spin-polarised, 9 steps) on 16 vCPUs (AMD EPYC), summing to 3.0 min.", "r²SCAN single point (20 atoms, 100 k-points, spin-polarised, light settings): 23 s on 16 vCPUs (AMD EPYC).", "r²SCAN single point with band energies (10 atoms, 256 k-points, bands at 148 k-points): 8 s on 16 vCPUs (AMD EPYC).", "Together these used 2.0 vCPU-hours."]}}